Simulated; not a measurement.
{"formula": "RuAl6", "space_group": "Cmcm", "property": "Seebeck coefficient against doping and temperature", "of": {"carriers": "electrons"}, "method": {"name": "Boltzmann equation at a constant relaxation time, on HSE06's bands with spin–orbit coupling, as our own script fitted them to its levels and r²SCAN's", "program": "The DFT code and BoltzTraP2 26.3.1", "known_error": "In our tests on five undoped semimetals at 300 K, it had the wrong sign in two, and missed the measured coefficients by 8 to 79 μV/K, while it gave another, Fe₂VAl, a false gap of about 1 eV. In later tests with the DFT code on ScAs and WSi₂, whose bands overlap by over 1 eV, it had the right signs, and missed their small coefficients by up to 7 μV/K. Our only test on a doped crystal whose bands overlap by over 0.1 eV in r²SCAN was Cu₃SbSe₄, which is really a semiconductor, and there it missed measured coefficients by up to 370 μV/K."}, "notes": ["Each mass is that of one parabolic band with as many electrons and the same conductivity or Seebeck coefficient. Those are of the electrons alone, and count the undoped crystal's own among them.", "The values without an axis are for grains of all orientations side by side.", "While one sign of carrier conducts, the coefficient depends on how the relaxation time changes with energy, and not on its length. The second set of values has scattering in proportion to the density of states, which in doped crystals missed measurements by more, nearly always falling short, and sometimes had the wrong sign. Among undoped semimetals it had the measured sign in CoSi, NbP, NbAs, TaAs and ScAs, but on r²SCAN's bands not in Fe₂VAl.", "Doping only moves the Fermi level in the static crystal's bands, which is crude at 10²¹ per cm³. Phonon drag and polarons are left out, and whether the crystal can be so doped or so heated isn't calculated."], "caution": "Some of these results are doubtful; see the notes after them.", "structure": {"cell": {"a": 7.463, "b": 6.514, "c": 8.934}, "sites": [["Ru", "4c", 0, 0.0354, 0.25], ["Al", "8e", 0.1805, 0, 0], ["Al", "8f", 0, 0.3577, 0.0987], ["Al", "8g", 0.1804, 0.7012, 0.25]], "relaxed_in": "r²SCAN", "starting_structure": "a calculated one from the Materials Project"}, "values": {"seebeck_coefficient_microvolt_per_K": null}, "ground_state": {"method": "r²SCAN", "program": "dft", "energy_above_hull_meV_per_atom": 0, "magnetic_order": "none"}, "notes_on_the_results": {"notes": ["The interpolation misses further points by about 15 meV, which is more than our check allows. So the figures are only a guide, and aren't counted as this crystal's values.", "The bands are r²SCAN's, corrected by a fit to HSE06's own levels at 65 k-points. Near the edges the fit misses a point that is left out of it by about 14 meV, on average.", "The bands have an overlap of 0.80 eV, against an overlap of 0.72 eV in r²SCAN with spin–orbit coupling. A narrow gap or an overlap can change much with the method, and these results with it.", "Within 0.3 eV of their bottom, the conduction bands have minima at a point near k = (0.94, 0, 0.06) (2 valleys), at a point near k = (0.14, 0.44, 0) (4 valleys, 0.04 eV higher), at a point near k = (0.61, 0, 0.02) (2 valleys, 0.07 eV higher), at the zone-boundary point k = (0.5, 0.5, 0) (2 valleys, 0.07 eV higher) and further off at other points. Here k is in the reciprocal axes of the conventional cell. Valleys with a barrier of under 15 meV between them count as one.", "BoltzTraP2 interpolated the bands from 789 k-points that symmetry leaves distinct, and misses further points in and around the overlap by about 15 meV.", "If the real crystal has a gap, even HSE06 may leave it too narrow or closed, since the structure was relaxed without one, which can move the bonds that set it.", "The undoped crystal's own electrons and holes change the coefficient by 10 μV/K or more up to 10²¹ per cm³ at 300 K, up to 10²¹ at 600 K and up to 10²¹ at 900 K, and the second set's often at heavier doping and lower temperature too. Those values, of which some even have their sign reversed, hang on the overlap, and on giving electrons and holes the same relaxation time.", "The undoped values hang on the overlap, and the coefficient above all on the assumption that electrons and holes have the same relaxation time. At 300 K the two sets disagree even in its sign, so the bands alone don't settle it.", "The highest power factor is sought among the dopings of 10¹⁷ to 10²¹ per cm³ that give the coefficient the carriers' own sign, and leave the Fermi level within 0.5 eV of the overlap. At 600 and 900 K it is still rising at one of those limits. At 300, 600 and 900 K its coefficient is under 100 μV/K in size, so the carriers' own conduction of heat would leave a poor thermoelectric."]}, "run_times": {"this_property": ["r²SCAN+SOC single point with band energies, 11 runs (14 atoms, 288 k-points): from 10 s (bands at 4 k-points) to 60 s (bands at 131 k-points) on 16 vCPUs, summing to 4.7 min.", "Gaussian-process model of a hybrid's correction to the bands, 4 runs: 2 s each on 4 vCPUs (Intel Xeon), summing to 8 s.", "HSE06+SOC single point with band energies, 3 runs (14 atoms, 32 k-points, light settings): from 7.2 min to 11 min (both of those: bands at 16 k-points) on 16 vCPUs, summing to 27 min.", "BoltzTraP2, band interpolation and Boltzmann transport (14 atoms, 12 bands, 789 irreducible k-points): 23 s on 4 vCPUs (Intel Xeon).", "BoltzTraP2, band interpolation and search for valleys (14 atoms, 12 bands, 789 irreducible k-points): 18 s on 4 vCPUs (Intel Xeon).", "Together these used 8.4 vCPU-hours."]}}